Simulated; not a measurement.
{"formula": "Ti2FePtSb2", "space_group": "I-42d", "property": "effective masses", "method": {"name": "r²SCAN without spin–orbit coupling or phonons, as the bare bands' conductivity masses, averaged over each edge's carriers at 300 K", "program": "The DFT code and BoltzTraP2 26.3.1", "known_error": "We have no test on the edges of a gap that may lie between d levels, whose masses depend strongly on the functional."}, "notes": ["A carrier's mass is the harmonic mean over directions.", "The distance to the next band is the least at one k-point, among the states within 0.1 eV of the edge.", "Spin–orbit coupling on its heavy atoms can change the masses markedly."], "caution": "The crystal's structure or ground state is in some doubt; see the notes after the results.", "structure": {"cell": {"a": 6.056, "c": 11.966}, "sites": [["Ti", "8d", 0.2374, 0.25, 0.125], ["Fe", "4a", 0, 0, 0], ["Pt", "4b", 0, 0, 0.5], ["Sb", "8d", 0.769, 0.25, 0.125]], "relaxed_in": "r²SCAN", "starting_structure": "a calculated one from the Open Quantum Materials Database"}, "values": {"electron_mass_mₑ": 0.8, "electron_masses_by_direction_mₑ": {"in the ab plane": 0.78, "along c": 0.83}, "electron_density_of_states_mass_mₑ": 1.4, "effective_density_of_conduction_states_at_300_K_per_cm3": 4.2e+19, "conduction_bottom_at": "Γ", "distance_to_the_next_conduction_band_eV": 0.0, "hole_mass_mₑ": 1.8, "hole_masses_by_direction_mₑ": {"in the ab plane": 1.4, "along c": 3.4}, "hole_density_of_states_mass_mₑ": 4.6, "effective_density_of_valence_states_at_300_K_per_cm3": 2.5e+20, "valence_top_at": "Γ", "distance_to_the_next_valence_band_eV": 0.0}, "ground_state": {"method": "r²SCAN", "program": "dft", "energy_above_hull_meV_per_atom": 0, "magnetic_order": "none"}, "notes_on_the_results": {"notes": ["The remaining notes are on the crystal's structure and ground state.", "Without spin–orbit coupling, a narrow gap in r²SCAN of a compound of Sb, Te, Hg or Tl can be too wide as well as too narrow."]}, "run_times": {"this_property": ["r²SCAN single point with band energies, 2 runs (12 atoms, 75 k-points): 20 s (bands at 30 k-points) and 26 s (bands at 49 k-points) on 4 vCPUs (AMD EPYC).", "r²SCAN single point with band energies, 4 runs (12 atoms, 75 k-points): from 23 s (bands at 178 k-points) to 31 s (bands at 320 k-points) on 16 vCPUs (AMD EPYC), summing to 1.9 min.", "BoltzTraP2, band interpolation and Boltzmann transport (12 atoms, 11 bands, 472 irreducible k-points): 15 s on 4 vCPUs (Intel Xeon).", "Together these used 34 vCPU-minutes."]}}